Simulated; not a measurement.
{"formula": "C15H26Br2N2Zn", "space_group": "P1", "property": "relaxed structure and formation energy", "method": {"name": "r²SCAN+rVV10", "program": "dft", "known_error": "On molecular and organic crystals with hydrogen in our tests, none with a Hubbard U, it put 14 formation energies 0.1 eV per atom below their measured enthalpies, and made volumes 5% too small, on average. Its competing phases and elements may have used any of our builds. Put on one zero, their energies agreed within 0.13 meV per atom in nine of ten, but about one magnetic run in fifty ended in another state."}, "notes": ["The hull is built from a list of measured and predicted phases of these elements, in the same method. Most of those were relaxed by a learned potential and then loosely by DFT, which in a few left the potential's cell as it was.", "The formation energy leaves out zero-point energy, which matters with so much hydrogen.", "The cohesive energy is relative to free atoms, and not to free molecules.", "An organic compound can lie far above the hull and still keep, since its bonds change only over high barriers.", "The groups are judged by their atoms' distances, and leave out bonds to metals.", "A label such as N1 counts that element's sites, in the structure's order.", "The formation energy is relative to N₂ molecules, H₂ molecules, hcp Zn, graphite and solid Br₂.", "Our list of phases has no other structure of this formula, so none was compared.", "In a crystal of molecules, the gap in r²SCAN+rVV10 was typically 35 to 45% narrower than by G₀W₀ in our tests."], "structure": {"cell": {"a": 7.313, "b": 7.52, "c": 8.991, "alpha": 97.41, "beta": 112.58, "gamma": 110.78}, "sites": [["N", "1a", -0.006, 0.0045, -0.0025], ["N", "1a", 0.1355, 0.7966, 0.8013], ["H", "1a", 0.0083, 0.2865, 0.0056], ["H", "1a", 0.0438, 0.5039, 0.814], ["H", "1a", 0.0384, 0.6211, 0.397], ["H", "1a", 0.1289, 0.7241, 0.2295], ["H", "1a", 0.1199, 0.9841, 0.3306], ["H", "1a", 0.1469, 0.3075, 0.4578], ["H", "1a", 0.2197, 0.6077, 0.1092], ["H", "1a", 0.2532, 0.4172, 0.3289], ["H", "1a", 0.2639, 0.6438, 0.688], ["H", "1a", 0.3172, 0.8874, 0.67], ["H", "1a", 0.3239, 0.2097, 0.1309], ["H", "1a", 0.3913, 0.166, 0.4119], ["H", "1a", 0.4211, 0.7851, 0.9721], ["H", "1a", 0.45, 0.0274, 0.9613], ["H", "1a", 0.4675, 0.9718, 0.2313], ["H", "1a", 0.6483, 0.3782, 0.641], ["H", "1a", 0.6573, 0.4203, 0.3661], ["H", "1a", 0.6771, 0.614, 0.6173], ["H", "1a", 0.6864, 0.7573, 0.8555], ["H", "1a", 0.7396, 0.0915, 0.9148], ["H", "1a", 0.796, 0.7914, 0.0748], ["H", "1a", 0.7977, 0.0718, 0.2068], ["H", "1a", 0.8087, 0.5035, 0.9462], ["H", "1a", 0.8583, 0.3529, 0.4925], ["H", "1a", 0.8465, 0.3138, 0.1943], ["H", "1a", 0.9275, 0.7701, 0.4629], ["Zn", "1a", 0.0258, 0.014, 0.7778], ["C", "1a", 0.1502, 0.7139, 0.1157], ["C", "1a", 0.1426, 0.2767, 0.3341], ["C", "1a", 0.1915, 0.7491, 0.6635], ["C", "1a", 0.2188, 0.0706, 0.1416], ["C", "1a", 0.2233, 0.1184, 0.3139], ["C", "1a", 0.3058, 0.9159, 0.121], ["C", "1a", 0.342, 0.8859, 0.9651], ["C", "1a", 0.7593, 0.5162, 0.6344], ["C", "1a", 0.8072, 0.4733, 0.4863], ["C", "1a", 0.8385, 0.7972, 0.9705], ["C", "1a", 0.9052, 0.1502, 0.0204], ["C", "1a", 0.9094, 0.2019, 0.1913], ["C", "1a", 0.9323, 0.6464, 0.957], ["C", "1a", 0.9695, 0.6091, 0.8016], ["C", "1a", 0.9886, 0.6588, 0.492], ["Br", "1a", 0.334, 0.3133, 0.8303], ["Br", "1a", 0.6869, 0.968, 0.5618]], "relaxed_in": "r²SCAN+rVV10", "before_relaxation": {"source": "a measured one from the Crystallography Open Database", "space_group": "P1", "cell": {"a": 7.472, "b": 7.708, "c": 9.144, "alpha": 97.43, "beta": 112.81, "gamma": 110.67}, "sites": [["N", "1a", 0, 0, 0], ["N", "1a", 0.1356, 0.7976, 0.8036], ["H", "1a", 0.0008, 0.264, 0.0157], ["H", "1a", 0.0312, 0.5191, 0.8086], ["H", "1a", 0.038, 0.6322, 0.4156], ["H", "1a", 0.1183, 0.7164, 0.2063], ["H", "1a", 0.1348, 0.9865, 0.3251], ["H", "1a", 0.1454, 0.2808, 0.4434], ["H", "1a", 0.1969, 0.6109, 0.1022], ["H", "1a", 0.2428, 0.3822, 0.3353], ["H", "1a", 0.2518, 0.6576, 0.687], ["H", "1a", 0.3006, 0.8677, 0.6712], ["H", "1a", 0.3195, 0.1783, 0.1386], ["H", "1a", 0.3721, 0.1504, 0.4012], ["H", "1a", 0.4059, 0.7928, 0.97], ["H", "1a", 0.4349, 0.0043, 0.9706], ["H", "1a", 0.4385, 0.9438, 0.2183], ["H", "1a", 0.6626, 0.4043, 0.6315], ["H", "1a", 0.6849, 0.4439, 0.3837], ["H", "1a", 0.7, 0.6141, 0.6186], ["H", "1a", 0.7114, 0.7613, 0.8657], ["H", "1a", 0.7682, 0.0939, 0.9409], ["H", "1a", 0.8054, 0.794, 0.0582], ["H", "1a", 0.8213, 0.0743, 0.2046], ["H", "1a", 0.8247, 0.521, 0.9445], ["H", "1a", 0.8555, 0.3778, 0.4913], ["H", "1a", 0.8709, 0.2902, 0.2052], ["H", "1a", 0.9451, 0.7632, 0.4766], ["Zn", "1a", 0.0352, 0.0167, 0.7854], ["C", "1a", 0.1412, 0.7062, 0.1088], ["C", "1a", 0.1464, 0.2599, 0.3369], ["C", "1a", 0.1914, 0.7502, 0.6681], ["C", "1a", 0.2195, 0.058, 0.1426], ["C", "1a", 0.2252, 0.1048, 0.3139], ["C", "1a", 0.3001, 0.9044, 0.1195], ["C", "1a", 0.3365, 0.8786, 0.9657], ["C", "1a", 0.7655, 0.5248, 0.6326], ["C", "1a", 0.8139, 0.4837, 0.4885], ["C", "1a", 0.8427, 0.7972, 0.9677], ["C", "1a", 0.916, 0.1436, 0.0278], ["C", "1a", 0.9196, 0.19, 0.196], ["C", "1a", 0.93, 0.6459, 0.9515], ["C", "1a", 0.9695, 0.6127, 0.7996], ["C", "1a", 0.9969, 0.6658, 0.4998], ["Br", "1a", 0.3379, 0.3096, 0.8429], ["Br", "1a", 0.706, 0.9789, 0.5722]]}}, "values": {"formation_energy_eV_per_atom": -0.206, "energy_above_hull_meV_per_atom": 91, "cohesive_energy_eV_per_atom": 4.35, "band_gap_eV": 5.02, "gap_is_direct": false, "least_direct_gap_eV": 5.07, "density_g_per_cm3": 1.88, "volume_Å3_per_atom": 8.83, "magnetic_order": "none", "covalent_groups_of_non_metals_per_formula_unit": {"C15H26N2": 1}, "dimensions_of_bonding": 0, "is_polar": true, "nearest_neighbours_Å": {"H–C": 1.09, "N–C": 1.49, "N–Zn": 2.06, "Zn–Br": 2.36}, "neighbours": {"N1 and N2": "3 C at 1.49 to 1.50 Å and 1 Zn at 2.06 to 2.08 Å", "H1, H2, H3, H4, H5, H6, H7, H8, H9, H10, H11, H12, H13, H14, H15, H16, H17, H18, H19, H20, H21, H22, H23, H24, H25 and H26": "1 C at 1.09 to 1.10 Å", "Zn": "2 N at 2.06 and 2.08 Å (89° apart) and 2 Br at 2.36 and 2.38 Å [ZnN₂Br₂, with angles of 89 to 125°]", "C1, C2, C5, C8, C9, C12 and C15": "2 H at 1.09 to 1.10 Å (106 to 107° apart) and 2 C at 1.52 to 1.53 Å (C–C–C 106 to 111°)", "C3, C7, C10 and C11": "2 H at 1.09 to 1.10 Å (107 to 109° apart), 1 N at 1.49 Å and 1 C at 1.52 to 1.53 Å (N–C–C 111 to 115°)", "C4 and C14": "1 H at 1.10 Å, 1 N at 1.50 Å and 2 C at 1.52 to 1.53 Å", "C6 and C13": "1 H at 1.09 to 1.10 Å and 3 C at 1.52 to 1.53 Å", "Br1 and Br2": "1 Zn at 2.36 to 2.38 Å"}, "lowest_mixture_of_other_formulas": [{"formula": "CH4", "space_group": "I-43m", "share_of_atoms": 0.543, "formation_energy_eV_per_atom": -0.258, "structure_is_from": "the Materials Project"}, {"formula": "Zn(NH3)2Br2", "space_group": "Pnma", "share_of_atoms": 0.239, "formation_energy_eV_per_atom": -0.655, "structure_is_by_analogy": true}, {"formula": "C", "share_of_atoms": 0.217}], "energy_above_that_mixture_meV_per_atom": 91}, "measured": ["Measured at 296 K: a = 7.472 Å, b = 7.708 Å, c = 9.144 Å, α = 97.43°, β = 112.81° and γ = 110.67° (Acta Crystallographica C, 2003; COD 2013162). The relaxed volume is 6.0% smaller. In the measured cell, the relaxed fractional coordinates put every atom but H within 0.12 Å of its measured place, and every H within 0.27 Å. A measured place of H is often rough, above all where it was found with X-rays, which hardly see H and put it too near the atom that it is bonded to.", "Measured: volume 9.39 Å³/atom (296 K, diffraction)."], "notes_on_the_results": {"notes": ["DFT reaches this structure both by itself and after a learned potential has taken the relaxation's first steps. No distortion of lower symmetry was looked for, except any that an order of spins or orbitals brings, so the crystal may be unstable against one.", "Its volume ends 6% smaller than in the measured structure from which it began. The calculation leaves out thermal and zero-point expansion.", "The strongest bonds, judged by their lengths, form separate ZnC₁₅N₂H₂₆Br₂ groups, and the shortest contact between those is H–H at 2.00 Å. Between atoms other than H it is C–C at 3.50 Å.", "No moments survive from a start with parallel spins.", "The band gap is indirect, from the zone-boundary point k = (0, 0.5, −0.5) to Γ. The least direct gap lies at the zone-boundary point k = (0, 0.5, −0.5). Here k is in the reciprocal axes of the conventional cell."]}, "run_times": {"relaxation_and_ground_state": ["The learned potential PET-MAD, first guess at the structure, which DFT may not use (46 atoms): 35 s on 4 vCPUs (AMD EPYC).", "r²SCAN+rVV10 single point, 2 runs (46 atoms, 3×3×3 k-mesh, spin-polarised): 15 to 18 s each on 16 vCPUs (AMD EPYC).", "r²SCAN+rVV10 relaxation, 3 runs (46 atoms): from 22 s (3×3×3 k-mesh, 7 steps) to 24 s (100 k-points, 2 steps) on 16 vCPUs (AMD EPYC), summing to 69 s.", "r²SCAN+rVV10 single point with band energies, 3 runs (46 atoms, 36 k-points): from 15 s (bands at 30 k-points) to 33 s (bands at 125 k-points) on 16 vCPUs (AMD EPYC), summing to 65 s.", "Together these used 47 vCPU-minutes."]}}